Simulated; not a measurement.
{"formula": "Cu2CdI3Br", "space_group": "Cm", "property": "refractive index and optical absorption", "method": {"name": "r²SCAN+rVV10 by independent particles, moved to HSE06's gap, without excitons, local fields, phonons or spin–orbit coupling", "program": "dft", "known_error": "In our tests on 54 crystals with direct gaps over 1.2 eV, it missed the refractive index measured below the gap by 3% on average, while Abbe numbers were about a quarter too high, and absorption near the edge was often only half the measured."}, "notes": ["If p, d or f levels of I form a band edge, spin–orbit coupling mixes them, which can brighten a weak or forbidden transition, though not one that parity forbids.", "The onsets share the error of HSE06's gap. In our tests on 80 compounds of Cu or Ag, HSE06 missed the measured gap by 0.35 eV on average, and was usually too narrow.", "The remaining notes are on the crystal's structure and ground state.", "r²SCAN binds monovalent Cu in halides too weakly against divalent Cu and the metal, by 0.3 to 0.5 eV for each Cu atom in our tests against measurement. So it makes the real CuCl, CuBr and CuI unstable, and halides with less Cu too stable.", "r²SCAN+rVV10 puts Cu's and Ag's filled d levels too high, so such a compound's gap is typically 1 to 2 eV too narrow, and can close.", "With spin–orbit coupling a gap in r²SCAN+rVV10 is usually too narrow, so it needn't be nearer the real one than the gap without."], "caution": "Some of these results are doubtful; see the notes after them.", "structure": {"cell": {"a": 8.473, "b": 8.412, "c": 6.073, "beta": 91.36}, "sites": [["Cu", "4b", 0, 0.2479, 0], ["Cd", "2a", 0.2438, 0, 0.4868], ["I", "2a", 0.5198, 0, 0.2447], ["I", "4b", 0.2461, 0.2688, 0.756], ["Br", "2a", 0.991, 0, 0.2237]], "relaxed_in": "r²SCAN+rVV10", "starting_structure": "a calculated one from the Open Quantum Materials Database"}, "values": {"refractive_index_at_long_wavelengths": 2.17, "electronic_permittivity": 4.7, "refractive_index_at_589_nm": 2.29, "refractive_index_at_589_nm_by_polarisation": {"at 38° from a": 2.26, "along b": 2.31, "at 36° from c": 2.31}, "birefringence_at_long_wavelengths": 0.033, "birefringence_at_589_nm": 0.046, "abbe_number": null, "onset_of_direct_absorption_at_1_per_μm_eV": 2.45, "onset_above_band_gap_eV": 0.06, "onset_of_direct_absorption_at_10_per_μm_eV": 3.56, "direct_absorption_at_589_nm_per_μm": 0, "efficiency_of_an_ideal_solar_cell_0.5_μm_thick_by_direct_absorption_percent": 12.9}, "ground_state": {"method": "r²SCAN+rVV10", "program": "dft", "energy_above_hull_meV_per_atom": 57, "magnetic_order": "none"}, "notes_on_the_results": {"notes": ["Every transition is moved up by 0.97 eV, which makes the least direct gap 2.39 eV, as in HSE06. That is also its band gap.", "The transition across r²SCAN+rVV10's least direct gap, at Γ, is weak: its Kane energy 2|p|²/m is 0.67 eV, as a mean over polarisations. The first transition at that point whose mean Kane energy is 1 eV or more lies 0.04 eV higher.", "The polarisations' onsets lie close together: their spread, from where one reaches 1 per μm to where all do, is 0.05 eV.", "Up to 9 eV, the mean ε₂, smoothed by 0.1 eV, has a peak of 8.4 at 8.3 eV.", "The mean index rises by 0.1447 from 656 to 486 nm, for an Abbe number of 8.9, which doesn't count, since the crystal absorbs at or near those wavelengths.", "Sunlight (AM1.5G) offers 7.6 mA/cm² above the band gap of 2.39 eV, of which a film 500 nm thick on a mirror, with no reflection at its front, absorbs 6.7. With only the radiative loss of a perfect absorber with that gap, a film's efficiency would be 12.9%.", "Spin–orbit coupling, which is left out, narrows the least direct gap by 0.18 eV, and may move the onsets by as much."]}, "run_times": {"this_property": ["HSE06 single point with band energies (7 atoms, 96 k-points, bands at 4 k-points): 45 s on 16 vCPUs (Intel Xeon).", "r²SCAN+rVV10 single point with independent-particle optics (7 atoms, 96 k-points, 48-point k-mesh for the optics, 97 bands, k·p interpolation between the k-points): 67 s on 4 vCPUs (Intel Xeon).", "r²SCAN+rVV10 single point with independent-particle optics (7 atoms, 96 k-points, 1 k-point for the optics, 12 empty bands): 51 s on 4 vCPUs (Intel Xeon).", "Together these used 20 vCPU-minutes."]}}